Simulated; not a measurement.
{"formula": "CsPbBr3", "space_group": "Pnma", "property": "the elastic constants, and the bulk, shear and Young's moduli, in a hybrid", "method": {"name": "small strains in a hybrid, starting from the crystal as relaxed in r²SCANh", "program": "dft", "run_in": "r²SCANh", "as_run": ["The DFT code strained the relaxed crystal in r²SCANh. Its stresses are corrected for a coarse k-mesh by runs of r²SCAN."], "in_general": "The crystal is strained slightly along each independent direction, in the hybrid that relaxed it and its own magnetic order. Each cell's atoms are relaxed on a coarse k-mesh, and r²SCAN's change of stress on a fine one corrects for that, except in a magnetic or correlated insulator, or where a strain nearly closes r²SCAN's gap. The moduli are Hill's means at 0 K. The DFT code relaxes the crystal and each strained cell's atoms, and gives the stresses. Our own scripts combine them and fit the constants."}, "notes": ["The DFT code strained the relaxed crystal in r²SCANh. Its stresses are corrected for a coarse k-mesh by runs of r²SCAN."], "structure": {"cell": {"a": 8.454, "b": 11.804, "c": 8.128}, "sites": [["Cs", "4c", 0.0618, 0.25, 0.4815], ["Pb", "4a", 0, 0, 0], ["Br", "4c", 0.4912, 0.25, 0.5692], ["Br", "8d", 0.2032, 0.536, 0.6998]], "relaxed_in": "r²SCANh", "starting_structure": "a measured one from the Crystallography Open Database"}, "values": {"bulk_modulus_in_GPa": 19, "shear_modulus_in_GPa": 7, "Young's_modulus_in_GPa": 19}, "notes_on_the_results": {"notes": ["Elastic constants in GPa (atoms relaxed under strains of about 1%, x along a and y in the plane of a and b): C₁₁ = 29.2, C₁₂ = 11.9, C₁₃ = 17.5, C₂₂ = 36.4, C₂₃ = 13.8, C₃₃ = 20.4, C₄₄ = 5.9, C₅₅ = 12.3, C₆₆ = 7.0.", "A polycrystal, by Hill's mean: bulk modulus 18.8 GPa, shear modulus 7.1 GPa, Young's modulus 18.8 GPa, Poisson's ratio 0.33.", "Held at the hybrid's lattice and not its own, and with its atoms relaxed, r²SCAN gives a bulk modulus of 18.9 GPa and a shear modulus of 7.0 GPa."]}, "run_times": {"this_calculation": ["r²SCAN relaxation in a fixed cell for the elastic constants, 7 runs (20 atoms, 24 k-points): from 17 s (3 steps) to 32 s (5 steps) on 16 vCPUs (AMD EPYC), summing to 3.1 min.", "r²SCANh relaxation in a fixed cell for the elastic constants, 6 runs (20 atoms, 4 k-points): from 5.1 min to 7.3 min (both of those: 4 steps) on 16 vCPUs, summing to 35 min.", "r²SCAN single point for the elastic constants, 12 runs (20 atoms): from 6 s (4 k-points) to 16 s (24 k-points) on 4 vCPUs (AMD EPYC), summing to 2.0 min.", "Together these used 10 vCPU-hours."]}}